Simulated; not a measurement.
{"fragment": "CCHCHO", "formula": "C3H2O", "face": "Pt(111)", "about": "Part of a network of reactions for the thermal atomic layer deposition of Pt on itself. The slab was cut from the crystal at rev-vdW-DF2's lattice (a = 3.954 Å), and is 6.8 Å thick, with its lowest 50% of atoms held. In rev-vdW-DF2's tests of this slab with Cl, CO and an adatom, a finer k-mesh than the energies' moved an energy of adsorption by up to 0.02 eV (1.5%), a wider cell (where the site was the same) by 0.03 eV (1.7%), and more held layers by 0.04 eV (2.7%), where the percentages are of those energies' mean size.", "method": "Plane-wave PAW DFT. rev-vdW-DF2 made the structures and vibrations, from starts that learned potentials proposed, and r²SCAN+rVV10, optB88-vdW and RPBE are single points on those structures. optB88-vdW is close kin to rev-vdW-DF2, so their agreement shows little, and RPBE has no dispersion, so it binds large fragments too weakly. A star marks what is adsorbed. Each fragment is alone in its cell on a clean face, where a film that grows is crowded and rough. Energies are electronic, with no zero-point energy unless they say so. The slab is Pt76, with its lowest 38 atoms held, in a cell of 1.29 nm² by 25 Å, with a dipole correction. Its k-mesh is 2×2 shifted for structures and 3×3 shifted for energies, which are extrapolated from a Gaussian smearing of 0.2 eV. Each energy had a search for lower electronic states. rev-vdW-DF2's also tested for a magnet, and the other methods have spin only where it found one. Free molecules and solids were relaxed in rev-vdW-DF2 too, in cells and meshes of their own, and each method has one cutoff for them and the slab. Atoms count as bonded within 1.22 times the sum of their covalent radii plus 0.1 Å, and hollows of different stacking aren't told apart. Wavenumbers are with the slab held still, so by the reduced mass the stretch of a bond to one of its atoms is too low, by up to about half where that atom is much the lighter.", "search": "The learned potential PET-MAD relaxed 112 starts, which were made by docking it at random sites. It then tried 64 changes to the lowest. Another learned potential relaxed 144 more starts. DFT relaxed 5 of the proposed structures.", "known_errors": ["Against 9 binding energies of H, O and small molecules on Ru, Rh and Ir, derived from measurements, the mean absolute error was 0.33 eV (29% of the mean size) in rev-vdW-DF2, 0.49 (43%) in r²SCAN+rVV10, 0.33 (29%) in optB88-vdW and 0.29 (25%) in RPBE. In rev-vdW-DF2, all of them were too strong. RPBE's error is mostly that of NH₃ and two alkanes, which it binds too weakly or not at all. In rev-vdW-DF2, 7 differences between them of over 0.2 eV (0.61 on average) were 25% off, and 100% had the right sign. So rev-vdW-DF2 missed our pass mark (0.2 eV and 25%, with differences under 50% off and 85% right in sign). Trends between faces are barely tested. No measured case had a halogen, a precursor or a large ligand, or was on Mo or a compound.", "A random 75 early fragments were searched again, about three times as hard and from another seed. In rev-vdW-DF2 that found a state over 0.1 eV lower (3% of a mean formation energy) in 6 of them, by at most 0.8 eV. The larger ones among them had had about 50 to 65 starts on PET-MAD, where later ones have 112."], "formation_energy_eV": {"reaction": "3 CH4(g) + H2O(g) → CCHCHO* + 6 H2(g)", "rev-vdW-DF2": 3.64, "r²SCAN+rVV10": 3.81, "optB88-vdW": 3.67, "RPBE": 5.01, "range": "1.37 eV, 34% of their mean size (0.17 eV without RPBE)", "signs": "agree"}, "in_rev-vdW-DF2": {"bonded": "C to 3 Pt; C to 1 Pt; O to 1 Pt", "bonds_to_the_slab_Å": {"C1–Pt(s)": [1.96, 1.98, 2.09], "C2–Pt(s)": [2.25], "O6–Pt(s)": [2.15]}, "own_bonds_Å": {"C1–C2": 1.44, "C2–H3": 1.09, "C2–C4": 1.45, "C4–H5": 1.11, "C4–O6": 1.25}, "bader_charge_e": -0.31, "bader_charges_e": {"C1": -0.23, "C2": -0.06, "H3": 0.08, "C4": 0.85, "H5": 0.07, "O6": -1.02}, "work_function_eV": {"clean": 5.95, "with_it": 5.28}, "d_band_centre_of_the_bonded_atoms_when_clean_eV": -2.18, "largest_move_of_a_slab_atom_Å": 0.26, "wavenumbers_cm-1": "119 175 228 263 291 406 431 564 755 846 927 973 1166 1310 1350 1493 2936 3054", "poses_and_their_eV_above_it_on_the_structures_mesh": [["C to 3 Pt; C to 1 Pt; O to 1 Pt", 0.0], ["C to 3 Pt; C to 1 Pt", 0.2], ["C to 3 Pt; C to 1 Pt; O to 1 Pt", 0.21], ["C to 3 Pt; O to 1 Pt", 0.23], ["C to 3 Pt; O to 1 Pt", 0.35]], "structure_Å": "C1 0.00 0.00 1.07; C2 -0.53 0.81 2.13; H3 -1.32 0.38 2.76; C4 0.17 1.94 2.72; H5 -0.08 2.17 3.77; O6 1.01 2.70 2.19; Pt(s) -0.71 -1.60 0.14; Pt(s) -1.18 1.40 0.07; Pt(s) 1.67 0.10 0.06; Pt(s) 1.25 2.91 0.06"}, "run_times": ["a search for a fragment's poses with the learned potential PET-MAD (82 atoms): 591 s on 16 vCPUs (AMD EPYC).", "relaxations with a learned potential, and not DFT (82 atoms): 18 s on one shared H100.", "rev-vdW-DF2 relaxation of a slab, 6 runs (76 to 82 atoms): 85 to 460 s each on 16 vCPUs (AMD EPYC, Intel Xeon).", "rev-vdW-DF2 single point on a slab, with a search for lower electronic states, 3 runs (76 to 82 atoms): 26 to 490 s each on 16 vCPUs (AMD EPYC).", "r²SCAN+rVV10 single point on a slab, with a search for lower electronic states, 2 runs (76 to 82 atoms): 201 to 593 s each on 16 vCPUs (AMD EPYC, Intel Xeon).", "optB88-vdW single point on a slab, with a search for lower electronic states, 2 runs (76 to 82 atoms): 106 to 190 s each on 16 vCPUs (AMD EPYC, Intel Xeon).", "RPBE single point on a slab, with a search for lower electronic states, 2 runs (76 to 82 atoms): 74 to 88 s each on 16 vCPUs (AMD EPYC, Intel Xeon).", "rev-vdW-DF2 force constants of an adsorbate by finite differences in the DFT code (82 atoms): 1,125 s on 16 vCPUs (AMD EPYC)."]}